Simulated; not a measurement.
{"material": "amorphous Ga₀.₈Si₀.₂O₀.₉₇N₀.₄₂ on 4H-SiC", "family": "amorphous insulators on GaN and silicon carbide", "design": {"channel": "4H-SiC", "host": "Ga", "guest": "Si", "share": 0.2, "nitrogen": 0.3}, "what": "one periodic stack of amorphous Ga₀.₈Si₀.₂O₀.₉₇N₀.₄₂ and 4H-SiC(0001), with two interfaces", "formula": "Ga40C120H24N24O56Si130", "method": "Quenched from the melt with the learned potential PET-MAD, and partly relaxed in r²SCAN with the channel's inner planes held. The barriers use this stack's line-up, HSE06 edges for the channel, and dielectric-dependent PBE0 edges for the vibrating glass. The channel is two mirrored halves, whose backs are capped with hydrogen and face each other across a gap.", "check_against_measurements": {"summary": "Barriers for holes were compared with 18 photoemission values from three groups, mostly of simple oxides on GaN. A change of insulator within one group's values was 0.63 eV off, against 1.03 eV for predicting no change, but among the metal oxides alone it was hardly better than predicting no change. Barriers for electrons failed the same check (1.6 eV off, no better than no change), and oxynitrides, the interface's own dipole and the other properties are unchecked.", "properties": {"barrier for holes": {"bar": "missed, with an error in a change of 0.63 eV, where 0.5 was allowed and predicting no change gives 1.03", "least_change_taken_as_resolved": "0.65 eV"}}, "failed": {"barrier for electrons": "an error in a change of 1.63 eV, against a bar of 0.50 and 1.60 for predicting no change"}}, "known_limit": "Against 12 measured cases on GaN and SiC, ten of this method's conduction edges were within about 0.8 eV, as often high as low. MgO's was about 3 eV too low, and that of an oxide of Al and Ti 1.5 eV too high. So a change in the barrier for electrons between insulators was no better than predicting none.", "caveats": ["By our own rule, a cell is partly crystallised if its cations' strongest Bragg peak is over half a perfect crystal's. Glassy ones have 0.15 to 0.4 of it, and some lie between.", "The hybrid's gaps of these glasses can miss those of real films by about 2 eV either way. Silica's is 9.9 eV against a measured 8.9 (Afanas'ev and Stesmans, 2000), and MgO's barriers on GaN are 2.3 eV for holes and 0.1 for electrons, against a measured 1.2 and 2.8 (Supardan and colleagues, 2019)."], "quench_ps": 13.8, "partly_crystallised": false, "strongest_bragg_peak_of_the_cations": 0.16, "barriers_ev": {"electrons": -0.743, "holes": 1.61}, "r2scan_gap_at_one_k_point_ev": 1.961, "largest_force_left_ev_angstrom": 0.104, "structure_from_learned_potential": {"lattice_angstrom": [[9.228, 5.328, 0.0], [-9.228, 5.328, 0.0], [0.0, 0.0, 46.573]], "sites_fractional": [["Si", 0.0024, 0.5068, 0.5886], ["Si", 0.168, 0.84, 0.5867], ["Si", 0.9941, 0.0043, 0.5907], ["Si", 0.1651, 0.3433, 0.5901], ["Si", 0.3422, 0.6789, 0.5893], ["Si", 0.3272, 0.1697, 0.5903], ["Si", 0.5014, 0.5009, 0.5889], ["Si", 0.6671, 0.8325, 0.5862], ["Si", 0.5003, 0.0027, 0.5892], ["Si", 0.6695, 0.34, 0.5862], ["Si", 0.8381, 0.672, 0.5881], ["Si", 0.8294, 0.1695, 0.5904], ["C", 0.1713, 0.6712, 0.5753], ["C", 0.3344, 0.0061, 0.5755], ["C", 0.1631, 0.172, 0.5763], ["C", 0.337, 0.5074, 0.5763], ["C", 0.5017, 0.8385, 0.5741], ["C", 0.4976, 0.3342, 0.5754], ["C", 0.6679, 0.6642, 0.5746], ["C", 0.8316, 0.0049, 0.575], ["C", 0.666, 0.1701, 0.5753], ["C", 0.8372, 0.506, 0.5741], ["C", 0.0002, 0.84, 0.5747], ["C", 0.9962, 0.3365, 0.5761], ["Si", 0.1678, 0.667, 0.5344], ["Si", 0.3336, 0.0015, 0.5347], ["Si", 0.1656, 0.1673, 0.5354], ["Si", 0.3341, 0.5014, 0.535], ["Si", 0.4997, 0.8341, 0.5341], ["Si", 0.4988, 0.3331, 0.5345], ["Si", 0.6669, 0.6656, 0.5342], ["Si", 0.8338, 0.0017, 0.5347], ["Si", 0.6667, 0.1666, 0.5346], ["Si", 0.8344, 0.5012, 0.5339], ["Si", 0.9997, 0.835, 0.5344], ["Si", 0.9988, 0.3332, 0.535], ["C", 0.1667, 0.5, 0.521], ["C", 0.3333, 0.8333, 0.521], ["C", 0.1667, 1.0, 0.521], ["C", 0.3333, 0.3333, 0.521], ["C", 0.5, 0.6667, 0.521], ["C", 0.5, 0.1667, 0.521], ["C", 0.6667, 0.5, 0.521], ["C", 0.8333, 0.8333, 0.521], ["C", 0.6667, 1.0, 0.521], ["C", 0.8333, 0.3333, 0.521], ["C", 0.0, 0.6667, 0.521], ["C", 0.0, 0.1667, 0.521], ["Si", 0.1667, 0.5, 0.4803], ["Si", 0.3333, 0.8333, 0.4803], ["Si", 0.1667, 1.0, 0.4803], ["Si", 0.3333, 0.3333, 0.4803], ["Si", 0.5, 0.6667, 0.4803], ["Si", 0.5, 0.1667, 0.4803], ["Si", 0.6667, 0.5, 0.4803], ["Si", 0.8333, 0.8333, 0.4803], ["Si", 0.6667, 1.0, 0.4803], ["Si", 0.8333, 0.3333, 0.4803], ["Si", 0.0, 0.6667, 0.4803], ["Si", 0.0, 0.1667, 0.4803], ["C", 0.1667, 0.6667, 0.4667], ["C", 0.3333, 0.0, 0.4667], ["C", 0.1667, 0.1667, 0.4667], ["C", 0.3333, 0.5, 0.4667], ["C", 0.5, 0.8333, 0.4667], ["C", 0.5, 0.3333, 0.4667], ["C", 0.6667, 0.6667, 0.4667], ["C", 0.8333, 0.0, 0.4667], ["C", 0.6667, 0.1667, 0.4667], ["C", 0.8333, 0.5, 0.4667], ["C", 0.0, 0.8333, 0.4667], ["C", 0.0, 0.3333, 0.4667], ["Si", 0.1667, 0.6667, 0.4262], ["Si", 0.3333, 0.0, 0.4262], ["Si", 0.1667, 0.1667, 0.4262], ["Si", 0.3333, 0.5, 0.4262], ["Si", 0.5, 0.8333, 0.4262], ["Si", 0.5, 0.3333, 0.4262], ["Si", 0.6667, 0.6667, 0.4262], ["Si", 0.8333, 0.0, 0.4262], ["Si", 0.6667, 0.1667, 0.4262], ["Si", 0.8333, 0.5, 0.4262], ["Si", 0.0, 0.8333, 0.4262], ["Si", 0.0, 0.3333, 0.4262], ["C", 1.0, 0.5, 0.4128], ["C", 0.1667, 0.8333, 0.4128], ["C", 0.0, 0.0, 0.4128], ["C", 0.1667, 0.3333, 0.4128], ["C", 0.3333, 0.6667, 0.4128], ["C", 0.3333, 0.1667, 0.4128], ["C", 0.5, 0.5, 0.4128], ["C", 0.6667, 0.8333, 0.4128], ["C", 0.5, 1.0, 0.4128], ["C", 0.6667, 0.3333, 0.4128], ["C", 0.8333, 0.6667, 0.4128], ["C", 0.8333, 0.1667, 0.4128], ["Si", 1.0, 0.5, 0.3722], ["Si", 0.1667, 0.8333, 0.3722], ["Si", 0.0, 0.0, 0.3722], ["Si", 0.1667, 0.3333, 0.3722], ["Si", 0.3333, 0.6667, 0.3722], ["Si", 0.3333, 0.1667, 0.3722], ["Si", 0.5, 0.5, 0.3722], ["Si", 0.6667, 0.8333, 0.3722], ["Si", 0.5, 1.0, 0.3722], ["Si", 0.6667, 0.3333, 0.3722], ["Si", 0.8333, 0.6667, 0.3722], ["Si", 0.8333, 0.1667, 0.3722], ["C", 0.1667, 0.6667, 0.3586], ["C", 0.3333, 0.0, 0.3586], ["C", 0.1667, 0.1667, 0.3586], ["C", 0.3333, 0.5, 0.3586], ["C", 0.5, 0.8333, 0.3586], ["C", 0.5, 0.3333, 0.3586], ["C", 0.6667, 0.6667, 0.3586], ["C", 0.8333, 0.0, 0.3586], ["C", 0.6667, 0.1667, 0.3586], ["C", 0.8333, 0.5, 0.3586], ["C", 0.0, 0.8333, 0.3586], ["C", 0.0, 0.3333, 0.3586], ["H", 0.1667, 0.6667, 0.3356], ["H", 0.3333, 0.0, 0.3356], ["H", 0.1667, 0.1667, 0.3356], ["H", 0.3333, 0.5, 0.3356], ["H", 0.5, 0.8333, 0.3356], ["H", 0.5, 0.3333, 0.3356], ["H", 0.6667, 0.6667, 0.3356], ["H", 0.8333, 0.0, 0.3356], ["H", 0.6667, 0.1667, 0.3356], ["H", 0.8333, 0.5, 0.3356], ["H", 0.0, 0.8333, 0.3356], ["H", 0.0, 0.3333, 0.3356], ["Si", 0.9993, 0.5008, 0.0013], ["Si", 0.1647, 0.8333, 0.0005], ["Si", 0.0035, 0.9984, 0.9993], ["Si", 0.1632, 0.3316, 0.0004], ["Si", 0.3323, 0.666, 0.9993], ["Si", 0.332, 0.1644, 0.0014], ["Si", 0.4975, 0.4987, 0.9997], ["Si", 0.6683, 0.8347, 0.9987], ["Si", 0.4971, 0.9987, 0.9999], ["Si", 0.6658, 0.3312, 0.0016], ["Si", 0.8263, 0.6638, 0.9997], ["Si", 0.8331, 0.1669, 0.9985], ["C", 0.1665, 0.6672, 0.0134], ["C", 0.3314, 0.9979, 0.0141], ["C", 0.1652, 0.1661, 0.0134], ["C", 0.3309, 0.4987, 0.0131], ["C", 0.4999, 0.8321, 0.0125], ["C", 0.4995, 0.3329, 0.0141], ["C", 0.6629, 0.667, 0.0132], ["C", 0.836, 0.0004, 0.0124], ["C", 0.6661, 0.1648, 0.0135], ["C", 0.8324, 0.4998, 0.0137], ["C", 0.9966, 0.8307, 0.0135], ["C", 0.9979, 0.333, 0.0136], ["Si", 0.1669, 0.6669, 0.0541], ["Si", 0.3332, 0.9995, 0.0543], ["Si", 0.1659, 0.1665, 0.0541], ["Si", 0.333, 0.4999, 0.0538], ["Si", 0.5002, 0.8329, 0.0535], ["Si", 0.5, 0.3334, 0.0544], ["Si", 0.6659, 0.6672, 0.0538], ["Si", 0.834, 1.0, 0.0534], ["Si", 0.6667, 0.1661, 0.0539], ["Si", 0.8333, 0.5002, 0.0543], ["Si", 0.9991, 0.833, 0.0539], ["Si", 0.9993, 0.3329, 0.0541], ["C", 0.1667, 0.5, 0.0675], ["C", 0.3333, 0.8333, 0.0675], ["C", 0.1667, 1.0, 0.0675], ["C", 0.3333, 0.3333, 0.0675], ["C", 0.5, 0.6667, 0.0675], ["C", 0.5, 0.1667, 0.0675], ["C", 0.6667, 0.5, 0.0675], ["C", 0.8333, 0.8333, 0.0675], ["C", 0.6667, 1.0, 0.0675], ["C", 0.8333, 0.3333, 0.0675], ["C", 0.0, 0.6667, 0.0675], ["C", 0.0, 0.1667, 0.0675], ["Si", 0.1667, 0.5, 0.1081], ["Si", 0.3333, 0.8333, 0.1081], ["Si", 0.1667, 1.0, 0.1081], ["Si", 0.3333, 0.3333, 0.1081], ["Si", 0.5, 0.6667, 0.1081], ["Si", 0.5, 0.1667, 0.1081], ["Si", 0.6667, 0.5, 0.1081], ["Si", 0.8333, 0.8333, 0.1081], ["Si", 0.6667, 1.0, 0.1081], ["Si", 0.8333, 0.3333, 0.1081], ["Si", 0.0, 0.6667, 0.1081], ["Si", 0.0, 0.1667, 0.1081], ["C", 0.1667, 0.6667, 0.1217], ["C", 0.3333, 0.0, 0.1217], ["C", 0.1667, 0.1667, 0.1217], ["C", 0.3333, 0.5, 0.1217], ["C", 0.5, 0.8333, 0.1217], ["C", 0.5, 0.3333, 0.1217], ["C", 0.6667, 0.6667, 0.1217], ["C", 0.8333, 0.0, 0.1217], ["C", 0.6667, 0.1667, 0.1217], ["C", 0.8333, 0.5, 0.1217], ["C", 0.0, 0.8333, 0.1217], ["C", 0.0, 0.3333, 0.1217], ["Si", 0.1667, 0.6667, 0.1622], ["Si", 0.3333, 0.0, 0.1622], ["Si", 0.1667, 0.1667, 0.1622], ["Si", 0.3333, 0.5, 0.1622], ["Si", 0.5, 0.8333, 0.1622], ["Si", 0.5, 0.3333, 0.1622], ["Si", 0.6667, 0.6667, 0.1622], ["Si", 0.8333, 0.0, 0.1622], ["Si", 0.6667, 0.1667, 0.1622], ["Si", 0.8333, 0.5, 0.1622], ["Si", 0.0, 0.8333, 0.1622], ["Si", 0.0, 0.3333, 0.1622], ["C", 1.0, 0.5, 0.1756], ["C", 0.1667, 0.8333, 0.1756], ["C", 0.0, 0.0, 0.1756], ["C", 0.1667, 0.3333, 0.1756], ["C", 0.3333, 0.6667, 0.1756], ["C", 0.3333, 0.1667, 0.1756], ["C", 0.5, 0.5, 0.1756], ["C", 0.6667, 0.8333, 0.1756], ["C", 0.5, 1.0, 0.1756], ["C", 0.6667, 0.3333, 0.1756], ["C", 0.8333, 0.6667, 0.1756], ["C", 0.8333, 0.1667, 0.1756], ["Si", 1.0, 0.5, 0.2163], ["Si", 0.1667, 0.8333, 0.2163], ["Si", 0.0, 0.0, 0.2163], ["Si", 0.1667, 0.3333, 0.2163], ["Si", 0.3333, 0.6667, 0.2163], ["Si", 0.3333, 0.1667, 0.2163], ["Si", 0.5, 0.5, 0.2163], ["Si", 0.6667, 0.8333, 0.2163], ["Si", 0.5, 1.0, 0.2163], ["Si", 0.6667, 0.3333, 0.2163], ["Si", 0.8333, 0.6667, 0.2163], ["Si", 0.8333, 0.1667, 0.2163], ["C", 0.1667, 0.6667, 0.2298], ["C", 0.3333, 0.0, 0.2298], ["C", 0.1667, 0.1667, 0.2298], ["C", 0.3333, 0.5, 0.2298], ["C", 0.5, 0.8333, 0.2298], ["C", 0.5, 0.3333, 0.2298], ["C", 0.6667, 0.6667, 0.2298], ["C", 0.8333, 0.0, 0.2298], ["C", 0.6667, 0.1667, 0.2298], ["C", 0.8333, 0.5, 0.2298], ["C", 0.0, 0.8333, 0.2298], ["C", 0.0, 0.3333, 0.2298], ["H", 0.1667, 0.6667, 0.2528], ["H", 0.3333, 0.0, 0.2528], ["H", 0.1667, 0.1667, 0.2528], ["H", 0.3333, 0.5, 0.2528], ["H", 0.5, 0.8333, 0.2528], ["H", 0.5, 0.3333, 0.2528], ["H", 0.6667, 0.6667, 0.2528], ["H", 0.8333, 0.0, 0.2528], ["H", 0.6667, 0.1667, 0.2528], ["H", 0.8333, 0.5, 0.2528], ["H", 0.0, 0.8333, 0.2528], ["H", 0.0, 0.3333, 0.2528], ["N", 0.6594, 0.1706, 0.7967], ["N", 0.1689, 0.8321, 0.7225], ["Ga", 0.4197, 0.187, 0.6976], ["O", 0.4963, 0.2578, 0.9149], ["Ga", 0.0905, 0.8443, 0.89], ["Ga", 0.8344, 0.5018, 0.948], ["Si", 0.1124, 0.9291, 0.9433], ["N", 0.0782, 0.3997, 0.9136], ["N", 0.5651, 0.2562, 0.6709], ["N", 0.8179, 0.1677, 0.6292], ["Ga", 0.8142, 0.1739, 0.776], ["Ga", 0.0993, 0.9172, 0.8207], ["N", 0.3426, 0.5331, 0.6827], ["Ga", 0.6521, 0.0245, 0.9452], ["Ga", 0.2559, 0.9927, 0.7496], ["O", 0.6297, 0.5326, 0.8819], ["Ga", 0.7745, 0.321, 0.8272], ["Si", 0.7777, 0.9743, 0.8957], ["N", 0.4433, 0.0831, 0.7296], ["Ga", 0.508, 0.5665, 0.8619], ["O", 0.2021, 0.0191, 0.6791], ["Si", 0.8967, 0.2454, 0.7115], ["Ga", 0.9985, 0.2904, 0.6494], ["N", 0.1396, 0.2462, 0.85], ["Ga", 0.4469, 0.5553, 0.8015], ["Si", 0.9016, 0.6239, 0.8004], ["O", 0.853, 0.5613, 0.7139], ["N", 0.8078, 0.6468, 0.9634], ["O", 0.2557, 0.2702, 0.9142], ["Ga", 0.387, 0.8835, 0.7135], ["Ga", 0.7888, 0.9715, 0.6416], ["O", 0.0275, 0.9963, 0.9634], ["O", 0.3348, 0.9103, 0.7827], ["O", 0.0459, 0.7158, 0.6695], ["O", 0.6227, 0.8999, 0.6658], ["O", 0.1627, 0.8442, 0.9654], ["O", 0.8643, 0.4571, 0.7996], ["Ga", 0.0153, 0.0797, 0.7774], ["Ga", 0.9848, 0.2164, 0.9375], ["O", 0.3191, 0.6571, 0.9642], ["O", 0.0926, 0.2059, 0.6722], ["N", 0.5614, 0.376, 0.7628], ["Ga", 0.1043, 0.6183, 0.8424], ["O", 0.007, 0.5345, 0.6242], ["Ga", 0.3602, 0.305, 0.7547], ["O", 0.7986, 0.2592, 0.7395], ["O", 0.9385, 0.0805, 0.9094], ["O", 0.3636, 0.8501, 0.6748], ["N", 0.3763, 0.3317, 0.7131], ["O", 0.8625, 0.6693, 0.6236], ["O", 0.6179, 0.6718, 0.7807], ["O", 0.68, 0.845, 0.963], ["O", 0.3171, 0.4456, 0.7721], ["O", 0.6677, 0.8139, 0.62], ["O", 0.7942, 0.9988, 0.8608], ["Ga", 0.2134, 0.7075, 0.7877], ["Ga", 0.4998, 0.5354, 0.7], ["Ga", 0.58, 0.0561, 0.8722], ["O", 0.2262, 0.5735, 0.8178], ["Si", 0.0153, 0.6845, 0.6358], ["O", 0.3152, 0.1721, 0.6252], ["Ga", 0.1292, 0.4187, 0.7617], ["O", 0.6797, 0.3502, 0.6214], ["Ga", 0.7462, 0.7733, 0.8115], ["O", 0.6563, 0.2548, 0.8609], ["O", 0.1477, 0.3341, 0.9648], ["O", 0.2661, 0.1028, 0.8188], ["N", 0.8931, 0.6833, 0.7674], ["O", 0.4952, 0.4905, 0.6253], ["Ga", 0.149, 0.1001, 0.6479], ["N", 0.9759, 0.0024, 0.6276], ["O", 0.4967, 0.9983, 0.9652], ["Ga", 0.6435, 0.3779, 0.8878], ["O", 0.0651, 0.3119, 0.7261], ["N", 0.0827, 0.7335, 0.8139], ["O", 0.8159, 0.4422, 0.9101], ["O", 0.4142, 0.4026, 0.8289], ["Ga", 0.2141, 0.3425, 0.698], ["Si", 0.0938, 0.8554, 0.6912], ["Ga", 0.4787, 0.0217, 0.8084], ["N", 0.1656, 0.3785, 0.6257], ["Ga", 0.607, 0.2375, 0.7516], ["O", 0.7236, 0.8093, 0.9056], ["N", 0.2285, 0.9997, 0.9143], ["O", 0.3344, 0.1642, 0.9666], ["Ga", 0.6402, 0.1763, 0.6439], ["N", 0.9398, 0.9523, 0.8105], ["O", 0.9232, 0.3344, 0.6821], ["Ga", 0.4882, 0.3239, 0.9514], ["O", 0.9987, 0.5045, 0.9649], ["N", 0.5062, 0.998, 0.6256], ["O", 0.9749, 0.8078, 0.923], ["Si", 0.7933, 0.6583, 0.6999], ["O", 0.0901, 0.6723, 0.8801], ["N", 0.1898, 0.1169, 0.7603], ["Ga", 0.1713, 0.5081, 0.9466], ["N", 0.0118, 0.2639, 0.789], ["Ga", 0.2022, 0.3643, 0.888], ["Ga", 0.5923, 0.414, 0.6487], ["Si", 0.2968, 0.2374, 0.8395], ["O", 0.3423, 0.5405, 0.877], ["O", 0.4901, 0.4844, 0.9646], ["O", 0.6651, 0.34, 0.9655], ["Si", 0.4711, 0.8619, 0.6492], ["O", 0.3594, 0.2042, 0.869], ["O", 0.5085, 0.8355, 0.7321], ["O", 0.6703, 0.6663, 0.7223], ["O", 0.3733, 0.7024, 0.6266], ["Ga", 0.6987, 0.9306, 0.7288], ["N", 0.8283, 0.1644, 0.9619], ["O", 0.051, 0.9259, 0.8597], ["Si", 0.3216, 0.1722, 0.9031], ["O", 0.1538, 0.8255, 0.6217], ["N", 0.652, 0.0235, 0.9051], ["O", 0.6701, 0.5759, 0.6744], ["Ga", 0.6923, 0.5746, 0.7586], ["O", 0.9248, 0.8264, 0.6962], ["O", 0.7979, 0.6402, 0.8238], ["N", 0.1346, 0.5912, 0.7565], ["O", 0.8191, 0.0738, 0.7048], ["O", 0.814, 0.0072, 0.762], ["N", 0.9645, 0.4104, 0.8498], ["Ga", 0.9743, 0.048, 0.8479], ["Ga", 0.7794, 0.7688, 0.9391], ["Ga", 0.9757, 0.4607, 0.8899], ["O", 0.4499, 0.9583, 0.8449], ["Ga", 0.0094, 0.649, 0.7401], ["O", 0.5619, 0.6956, 0.8315], ["Ga", 0.3352, 0.5168, 0.6434], ["Ga", 0.0843, 0.3609, 0.8253]]}, "structure_after_r2scan": {"lattice_angstrom": [[9.228, 5.328, 0.0], [-9.228, 5.328, 0.0], [0.0, 0.0, 46.573]], "sites_fractional": [["Si", 0.0021, 0.5041, 0.5882], ["Si", 0.1676, 0.837, 0.5865], ["Si", 0.9938, 0.0006, 0.5902], ["Si", 0.1662, 0.3414, 0.5899], ["Si", 0.3419, 0.6756, 0.5888], ["Si", 0.3274, 0.1668, 0.5901], ["Si", 0.5022, 0.4987, 0.5887], ["Si", 0.6666, 0.8303, 0.5862], ["Si", 0.4998, 0.0001, 0.5888], ["Si", 0.6691, 0.3369, 0.5861], ["Si", 0.838, 0.6694, 0.5878], ["Si", 0.8298, 0.1671, 0.59], ["C", 0.1712, 0.6691, 0.5751], ["C", 0.3339, 0.0035, 0.5754], ["C", 0.1634, 0.1698, 0.5762], ["C", 0.3376, 0.505, 0.5761], ["C", 0.5016, 0.8361, 0.5739], ["C", 0.4979, 0.3319, 0.5754], ["C", 0.6681, 0.6629, 0.5747], ["C", 0.8315, 0.0023, 0.5749], ["C", 0.6661, 0.1679, 0.5751], ["C", 0.8362, 0.503, 0.574], ["C", 0.0004, 0.8374, 0.5744], ["C", 0.9969, 0.3345, 0.576], ["Si", 0.1679, 0.6667, 0.5344], ["Si", 0.3334, 0.001, 0.5346], ["Si", 0.1656, 0.1668, 0.5353], ["Si", 0.3343, 0.501, 0.5349], ["Si", 0.4997, 0.8337, 0.534], ["Si", 0.4988, 0.3327, 0.5345], ["Si", 0.667, 0.6652, 0.5342], ["Si", 0.8336, 0.0012, 0.5345], ["Si", 0.6668, 0.1663, 0.5345], ["Si", 0.8341, 0.5007, 0.5339], ["Si", 0.9997, 0.8345, 0.5343], ["Si", 0.9988, 0.3328, 0.5349], ["C", 0.1667, 0.5, 0.521], ["C", 0.3333, 0.8333, 0.521], ["C", 0.1667, 1.0, 0.521], ["C", 0.3333, 0.3333, 0.521], ["C", 0.5, 0.6667, 0.521], ["C", 0.5, 0.1667, 0.521], ["C", 0.6667, 0.5, 0.521], ["C", 0.8333, 0.8333, 0.521], ["C", 0.6667, 1.0, 0.521], ["C", 0.8333, 0.3333, 0.521], ["C", 0.0, 0.6667, 0.521], ["C", 0.0, 0.1667, 0.521], ["Si", 0.1667, 0.5, 0.4803], ["Si", 0.3333, 0.8333, 0.4803], ["Si", 0.1667, 1.0, 0.4803], ["Si", 0.3333, 0.3333, 0.4803], ["Si", 0.5, 0.6667, 0.4803], ["Si", 0.5, 0.1667, 0.4803], ["Si", 0.6667, 0.5, 0.4803], ["Si", 0.8333, 0.8333, 0.4803], ["Si", 0.6667, 1.0, 0.4803], ["Si", 0.8333, 0.3333, 0.4803], ["Si", 0.0, 0.6667, 0.4803], ["Si", 0.0, 0.1667, 0.4803], ["C", 0.1667, 0.6667, 0.4667], ["C", 0.3333, 0.0, 0.4667], ["C", 0.1667, 0.1667, 0.4667], ["C", 0.3333, 0.5, 0.4667], ["C", 0.5, 0.8333, 0.4667], ["C", 0.5, 0.3333, 0.4667], ["C", 0.6667, 0.6667, 0.4667], ["C", 0.8333, 0.0, 0.4667], ["C", 0.6667, 0.1667, 0.4667], ["C", 0.8333, 0.5, 0.4667], ["C", 0.0, 0.8333, 0.4667], ["C", 0.0, 0.3333, 0.4667], ["Si", 0.1667, 0.6667, 0.4262], ["Si", 0.3333, 0.0, 0.4262], ["Si", 0.1667, 0.1667, 0.4262], ["Si", 0.3333, 0.5, 0.4262], ["Si", 0.5, 0.8333, 0.4262], ["Si", 0.5, 0.3333, 0.4262], ["Si", 0.6667, 0.6667, 0.4262], ["Si", 0.8333, 0.0, 0.4262], ["Si", 0.6667, 0.1667, 0.4262], ["Si", 0.8333, 0.5, 0.4262], ["Si", 0.0, 0.8333, 0.4262], ["Si", 0.0, 0.3333, 0.4262], ["C", 1.0, 0.5, 0.4128], ["C", 0.1667, 0.8333, 0.4128], ["C", 0.0, 0.0, 0.4128], ["C", 0.1667, 0.3333, 0.4128], ["C", 0.3333, 0.6667, 0.4128], ["C", 0.3333, 0.1667, 0.4128], ["C", 0.5, 0.5, 0.4128], ["C", 0.6667, 0.8333, 0.4128], ["C", 0.5, 1.0, 0.4128], ["C", 0.6667, 0.3333, 0.4128], ["C", 0.8333, 0.6667, 0.4128], ["C", 0.8333, 0.1667, 0.4128], ["Si", 1.0, 0.5, 0.3722], ["Si", 0.1667, 0.8333, 0.3722], ["Si", 0.0, 0.0, 0.3722], ["Si", 0.1667, 0.3333, 0.3722], ["Si", 0.3333, 0.6667, 0.3722], ["Si", 0.3333, 0.1667, 0.3722], ["Si", 0.5, 0.5, 0.3722], ["Si", 0.6667, 0.8333, 0.3722], ["Si", 0.5, 1.0, 0.3722], ["Si", 0.6667, 0.3333, 0.3722], ["Si", 0.8333, 0.6667, 0.3722], ["Si", 0.8333, 0.1667, 0.3722], ["C", 0.1667, 0.6667, 0.3586], ["C", 0.3333, 0.0, 0.3586], ["C", 0.1667, 0.1667, 0.3586], ["C", 0.3333, 0.5, 0.3586], ["C", 0.5, 0.8333, 0.3586], ["C", 0.5, 0.3333, 0.3586], ["C", 0.6667, 0.6667, 0.3586], ["C", 0.8333, 0.0, 0.3586], ["C", 0.6667, 0.1667, 0.3586], ["C", 0.8333, 0.5, 0.3586], ["C", 0.0, 0.8333, 0.3586], ["C", 0.0, 0.3333, 0.3586], ["H", 0.1667, 0.6667, 0.3356], ["H", 0.3333, 0.0, 0.3356], ["H", 0.1667, 0.1667, 0.3356], ["H", 0.3333, 0.5, 0.3356], ["H", 0.5, 0.8333, 0.3356], ["H", 0.5, 0.3333, 0.3356], ["H", 0.6667, 0.6667, 0.3356], ["H", 0.8333, 0.0, 0.3356], ["H", 0.6667, 0.1667, 0.3356], ["H", 0.8333, 0.5, 0.3356], ["H", 0.0, 0.8333, 0.3356], ["H", 0.0, 0.3333, 0.3356], ["Si", 0.0005, 0.4994, 0.0013], ["Si", 0.1653, 0.8318, 0.0007], ["Si", 0.004, 0.9965, 0.9996], ["Si", 0.1637, 0.3295, 0.0007], ["Si", 0.3326, 0.6645, 0.9992], ["Si", 0.3323, 0.1628, 0.0013], ["Si", 0.4975, 0.4972, 0.9995], ["Si", 0.6684, 0.8332, 0.9988], ["Si", 0.4972, 0.9972, 0.9997], ["Si", 0.6664, 0.3297, 0.0015], ["Si", 0.827, 0.6619, 0.9997], ["Si", 0.8332, 0.1653, 0.9986], ["C", 0.1671, 0.6661, 0.0134], ["C", 0.3319, 0.9968, 0.014], ["C", 0.1657, 0.1644, 0.0135], ["C", 0.3314, 0.4973, 0.0131], ["C", 0.5001, 0.831, 0.0125], ["C", 0.5001, 0.3317, 0.0139], ["C", 0.6633, 0.6655, 0.0131], ["C", 0.8365, 0.999, 0.0123], ["C", 0.666, 0.1634, 0.0134], ["C", 0.8332, 0.4981, 0.0136], ["C", 0.997, 0.8289, 0.0135], ["C", 0.9986, 0.3318, 0.0136], ["Si", 0.167, 0.6668, 0.054], ["Si", 0.3333, 0.9994, 0.0542], ["Si", 0.166, 0.1661, 0.0541], ["Si", 0.3332, 0.4997, 0.0538], ["Si", 0.5001, 0.8325, 0.0535], ["Si", 0.4999, 0.3331, 0.0543], ["Si", 0.6658, 0.6669, 0.0537], ["Si", 0.8341, 0.9997, 0.0534], ["Si", 0.6666, 0.1659, 0.0539], ["Si", 0.8335, 0.4998, 0.0542], ["Si", 0.999, 0.8326, 0.054], ["Si", 0.9993, 0.3327, 0.0541], ["C", 0.1667, 0.5, 0.0675], ["C", 0.3333, 0.8333, 0.0675], ["C", 0.1667, 1.0, 0.0675], ["C", 0.3333, 0.3333, 0.0675], ["C", 0.5, 0.6667, 0.0675], ["C", 0.5, 0.1667, 0.0675], ["C", 0.6667, 0.5, 0.0675], ["C", 0.8333, 0.8333, 0.0675], ["C", 0.6667, 1.0, 0.0675], ["C", 0.8333, 0.3333, 0.0675], ["C", 0.0, 0.6667, 0.0675], ["C", 0.0, 0.1667, 0.0675], ["Si", 0.1667, 0.5, 0.1081], ["Si", 0.3333, 0.8333, 0.1081], ["Si", 0.1667, 1.0, 0.1081], ["Si", 0.3333, 0.3333, 0.1081], ["Si", 0.5, 0.6667, 0.1081], ["Si", 0.5, 0.1667, 0.1081], ["Si", 0.6667, 0.5, 0.1081], ["Si", 0.8333, 0.8333, 0.1081], ["Si", 0.6667, 1.0, 0.1081], ["Si", 0.8333, 0.3333, 0.1081], ["Si", 0.0, 0.6667, 0.1081], ["Si", 0.0, 0.1667, 0.1081], ["C", 0.1667, 0.6667, 0.1217], ["C", 0.3333, 0.0, 0.1217], ["C", 0.1667, 0.1667, 0.1217], ["C", 0.3333, 0.5, 0.1217], ["C", 0.5, 0.8333, 0.1217], ["C", 0.5, 0.3333, 0.1217], ["C", 0.6667, 0.6667, 0.1217], ["C", 0.8333, 0.0, 0.1217], ["C", 0.6667, 0.1667, 0.1217], ["C", 0.8333, 0.5, 0.1217], ["C", 0.0, 0.8333, 0.1217], ["C", 0.0, 0.3333, 0.1217], ["Si", 0.1667, 0.6667, 0.1622], ["Si", 0.3333, 0.0, 0.1622], ["Si", 0.1667, 0.1667, 0.1622], ["Si", 0.3333, 0.5, 0.1622], ["Si", 0.5, 0.8333, 0.1622], ["Si", 0.5, 0.3333, 0.1622], ["Si", 0.6667, 0.6667, 0.1622], ["Si", 0.8333, 0.0, 0.1622], ["Si", 0.6667, 0.1667, 0.1622], ["Si", 0.8333, 0.5, 0.1622], ["Si", 0.0, 0.8333, 0.1622], ["Si", 0.0, 0.3333, 0.1622], ["C", 1.0, 0.5, 0.1756], ["C", 0.1667, 0.8333, 0.1756], ["C", 0.0, 0.0, 0.1756], ["C", 0.1667, 0.3333, 0.1756], ["C", 0.3333, 0.6667, 0.1756], ["C", 0.3333, 0.1667, 0.1756], ["C", 0.5, 0.5, 0.1756], ["C", 0.6667, 0.8333, 0.1756], ["C", 0.5, 1.0, 0.1756], ["C", 0.6667, 0.3333, 0.1756], ["C", 0.8333, 0.6667, 0.1756], ["C", 0.8333, 0.1667, 0.1756], ["Si", 1.0, 0.5, 0.2163], ["Si", 0.1667, 0.8333, 0.2163], ["Si", 0.0, 0.0, 0.2163], ["Si", 0.1667, 0.3333, 0.2163], ["Si", 0.3333, 0.6667, 0.2163], ["Si", 0.3333, 0.1667, 0.2163], ["Si", 0.5, 0.5, 0.2163], ["Si", 0.6667, 0.8333, 0.2163], ["Si", 0.5, 1.0, 0.2163], ["Si", 0.6667, 0.3333, 0.2163], ["Si", 0.8333, 0.6667, 0.2163], ["Si", 0.8333, 0.1667, 0.2163], ["C", 0.1667, 0.6667, 0.2298], ["C", 0.3333, 0.0, 0.2298], ["C", 0.1667, 0.1667, 0.2298], ["C", 0.3333, 0.5, 0.2298], ["C", 0.5, 0.8333, 0.2298], ["C", 0.5, 0.3333, 0.2298], ["C", 0.6667, 0.6667, 0.2298], ["C", 0.8333, 0.0, 0.2298], ["C", 0.6667, 0.1667, 0.2298], ["C", 0.8333, 0.5, 0.2298], ["C", 0.0, 0.8333, 0.2298], ["C", 0.0, 0.3333, 0.2298], ["H", 0.1667, 0.6667, 0.2528], ["H", 0.3333, 0.0, 0.2528], ["H", 0.1667, 0.1667, 0.2528], ["H", 0.3333, 0.5, 0.2528], ["H", 0.5, 0.8333, 0.2528], ["H", 0.5, 0.3333, 0.2528], ["H", 0.6667, 0.6667, 0.2528], ["H", 0.8333, 0.0, 0.2528], ["H", 0.6667, 0.1667, 0.2528], ["H", 0.8333, 0.5, 0.2528], ["H", 0.0, 0.8333, 0.2528], ["H", 0.0, 0.3333, 0.2528], ["N", 0.6878, 0.1411, 0.8053], ["N", 0.1747, 0.8173, 0.7222], ["Ga", 0.4008, 0.1617, 0.694], ["O", 0.5014, 0.2518, 0.9154], ["Ga", 0.095, 0.836, 0.8908], ["Ga", 0.8375, 0.4996, 0.9484], ["Si", 0.113, 0.9252, 0.9435], ["N", 0.0816, 0.3918, 0.9142], ["N", 0.5668, 0.2484, 0.6716], ["N", 0.8195, 0.1641, 0.6289], ["Ga", 0.8213, 0.1658, 0.7774], ["Ga", 0.1018, 0.9011, 0.8213], ["N", 0.3511, 0.525, 0.6825], ["Ga", 0.652, 0.0161, 0.9458], ["Ga", 0.2671, 0.9788, 0.7495], ["O", 0.6284, 0.5219, 0.8818], ["Ga", 0.7895, 0.3047, 0.8302], ["Si", 0.7812, 0.9682, 0.8961], ["N", 0.4428, 0.065, 0.7255], ["Ga", 0.5073, 0.5571, 0.8622], ["O", 0.2013, 0.0077, 0.679], ["Si", 0.9056, 0.2348, 0.7111], ["Ga", 0.0013, 0.2857, 0.6487], ["N", 0.1422, 0.2323, 0.8506], ["Ga", 0.4507, 0.5384, 0.8017], ["Si", 0.9083, 0.6055, 0.8012], ["O", 0.8597, 0.545, 0.7137], ["N", 0.8073, 0.6424, 0.9634], ["O", 0.2656, 0.2671, 0.9137], ["Ga", 0.3906, 0.8665, 0.7116], ["Ga", 0.7899, 0.969, 0.6414], ["O", 0.0273, 0.992, 0.9634], ["O", 0.3538, 0.8993, 0.783], ["O", 0.0455, 0.7074, 0.6691], ["O", 0.624, 0.9031, 0.6656], ["O", 0.1619, 0.8397, 0.9656], ["O", 0.8677, 0.4379, 0.8013], ["Ga", 0.0224, 0.0671, 0.7775], ["Ga", 0.984, 0.2107, 0.9383], ["O", 0.3205, 0.6541, 0.964], ["O", 0.0966, 0.1999, 0.6713], ["N", 0.5699, 0.3532, 0.7592], ["Ga", 0.1191, 0.6109, 0.8432], ["O", 0.0065, 0.5305, 0.6239], ["Ga", 0.3657, 0.2875, 0.7534], ["O", 0.8003, 0.2438, 0.7382], ["O", 0.941, 0.0748, 0.9102], ["O", 0.3595, 0.834, 0.6734], ["N", 0.3744, 0.3143, 0.7118], ["O", 0.8633, 0.6668, 0.6233], ["O", 0.6238, 0.6479, 0.7814], ["O", 0.6803, 0.8434, 0.9629], ["O", 0.327, 0.4304, 0.7711], ["O", 0.666, 0.8126, 0.6201], ["O", 0.7998, 0.9914, 0.8613], ["Ga", 0.2242, 0.6969, 0.7878], ["Ga", 0.504, 0.5187, 0.6999], ["Ga", 0.5808, 0.0466, 0.8731], ["O", 0.2375, 0.5623, 0.8171], ["Si", 0.0148, 0.6799, 0.6354], ["O", 0.3149, 0.1673, 0.6252], ["Ga", 0.1403, 0.4074, 0.7617], ["O", 0.6784, 0.3429, 0.6214], ["Ga", 0.7525, 0.757, 0.8118], ["O", 0.6651, 0.2481, 0.8629], ["O", 0.1489, 0.3288, 0.965], ["O", 0.2627, 0.0894, 0.8188], ["N", 0.8987, 0.6612, 0.7677], ["O", 0.4965, 0.4862, 0.6253], ["Ga", 0.1469, 0.0905, 0.6471], ["N", 0.9746, 0.9972, 0.6271], ["O", 0.497, 0.9959, 0.965], ["Ga", 0.6487, 0.3715, 0.8886], ["O", 0.0712, 0.3019, 0.726], ["N", 0.0916, 0.7199, 0.8139], ["O", 0.8235, 0.444, 0.9101], ["O", 0.4159, 0.3873, 0.8287], ["Ga", 0.2183, 0.3354, 0.6971], ["Si", 0.0955, 0.8427, 0.6918], ["Ga", 0.4956, 0.0071, 0.8097], ["N", 0.168, 0.3789, 0.6255], ["Ga", 0.6148, 0.2355, 0.7382], ["O", 0.7267, 0.8023, 0.9055], ["N", 0.2308, 0.9937, 0.9146], ["O", 0.335, 0.1626, 0.9664], ["Ga", 0.6429, 0.1702, 0.6437], ["N", 0.9435, 0.9375, 0.8104], ["O", 0.9288, 0.3262, 0.6823], ["Ga", 0.4894, 0.3216, 0.9515], ["O", 0.0013, 0.5019, 0.9648], ["N", 0.506, 0.9945, 0.6252], ["O", 0.9772, 0.8031, 0.923], ["Si", 0.7973, 0.642, 0.7005], ["O", 0.0993, 0.666, 0.8806], ["N", 0.1955, 0.0993, 0.7596], ["Ga", 0.1736, 0.5022, 0.9472], ["N", 0.0225, 0.2537, 0.7887], ["Ga", 0.2012, 0.3531, 0.8883], ["Ga", 0.5914, 0.4052, 0.6484], ["Si", 0.298, 0.223, 0.8399], ["O", 0.3378, 0.5287, 0.8755], ["O", 0.4899, 0.4816, 0.9643], ["O", 0.6668, 0.3385, 0.9653], ["Si", 0.4723, 0.8566, 0.6479], ["O", 0.3636, 0.1905, 0.869], ["O", 0.5174, 0.8266, 0.7307], ["O", 0.6726, 0.6418, 0.723], ["O", 0.3754, 0.6978, 0.626], ["Ga", 0.7071, 0.9287, 0.7288], ["N", 0.8273, 0.1625, 0.9619], ["O", 0.0511, 0.9106, 0.86], ["Si", 0.3279, 0.1653, 0.9033], ["O", 0.1528, 0.8221, 0.6216], ["N", 0.655, 0.0157, 0.9056], ["O", 0.6774, 0.5654, 0.6743], ["Ga", 0.6987, 0.5546, 0.7587], ["O", 0.9278, 0.8122, 0.6982], ["O", 0.8073, 0.6273, 0.8243], ["N", 0.1455, 0.5799, 0.7564], ["O", 0.8304, 0.0636, 0.704], ["O", 0.8224, 0.0014, 0.7615], ["N", 0.9803, 0.4051, 0.8508], ["Ga", 0.9766, 0.0339, 0.8479], ["Ga", 0.7797, 0.7646, 0.9395], ["Ga", 0.9832, 0.4573, 0.8907], ["O", 0.4462, 0.9486, 0.8465], ["Ga", 0.0174, 0.6342, 0.74], ["O", 0.5666, 0.6826, 0.8312], ["Ga", 0.3394, 0.5131, 0.6432], ["Ga", 0.0933, 0.3495, 0.8255]]}, "definitions": "The barrier for holes is the channel's valence edge less the insulator's, and that for electrons is the insulator's conduction edge less the channel's. By our own rule, the glass's valence edge passes over one filled level for every 20 anions, which in oxides usually puts it 0.2 to 0.7 eV under the highest, and with nitrogen can put it further. Its conduction edge passes over up to as many empty levels that are spread over fewer than ten atoms.", "run_times": ["r²SCAN and HSE06 on the channel's crystal (8 atoms): 8 s on 16 vCPUs (Intel Xeon).", "melt, quench and vibrations of the glass with PET-MAD, 6 runs (127 atoms): 2,746 to 3,170 s each on 4 vCPUs (AMD EPYC).", "r²SCAN relaxation of the glass in the DFT code, 6 runs (127 atoms): 212 to 664 s each on 16 vCPUs (Intel Xeon).", "levels of the glass in the DFT code, once with HSE06 and twice with dielectric-dependent PBE0, 6 runs (127 atoms): 625 to 911 s each on 16 vCPUs (Intel Xeon).", "melt and quench of the insulator on the channel with PET-MAD, 10 runs (298 atoms): 1,066 to 2,750 s each on 16 vCPUs (AMD EPYC, Intel Xeon).", "r²SCAN relaxation of the stack in the DFT code, 10 runs (394 atoms): 222 to 435 s each on 16 vCPUs (Intel Xeon)."]}